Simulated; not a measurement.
{"formula": "CdInPS", "space_group": "R3m", "property": "dielectric response", "method": {"name": "r²SCAN perturbation theory for the field, and r²SCAN+rVV10 finite displacements for the vibrations, at 0 K", "program": "dft", "known_error": "In our tests against measurements, in r²SCAN, electronic permittivities of main-group and closed-shell compounds were typically 4% too high (65 crystals), and static ones under 20 were 4% off (85, mostly measured at room temperature)."}, "notes": ["In our tests on crystals that have gaps under 1.5 eV and no Pb or Bi, the electronic permittivity was up to 40% off.", "The indices and the reflectance, at normal incidence, hold well below the gap and above the vibrations, and the polarisability is by Clausius and Mossotti's relation. A single permittivity is a mean over directions, and the single index and the reflectance follow from the mean electronic permittivity. The principal indices are listed lowest first, and the birefringence is their spread.", "Tensors have x along a and y in the plane of a and b, and a Born tensor is that of the atom at its site's listed position, with a row for each direction of the field.", "The listed frequencies are harmonic, at Γ and transverse, with each degenerate set given once. Stability away from Γ wasn't calculated.", "The static permittivity is for a cell that keeps its shape, so it leaves out any part from a piezoelectric strain.", "The remaining notes are on the crystal's structure and ground state.", "The gap in r²SCAN+rVV10 is typically 20 to 30% too narrow, by our tests."], "caution": "Some of these results are doubtful; see the notes after them.", "values": {"static_permittivity": 10.7, "electronic_permittivity": 7.39, "ionic_permittivity": 3.36, "refractive_index": 2.72, "principal_refractive_indices": [2.667, 2.745, 2.745], "birefringence": 0.079, "reflectance_below_the_gap": 0.214, "electronic_polarisability_Å3_per_formula_unit": 16.4, "static_permittivity_tensor": [[10.8, 0, 0], [0, 10.8, 0], [0, 0, 10.6]], "electronic_permittivity_tensor": [[7.54, 0, 0], [0, 7.54, 0], [0, 0, 7.11]], "born_charges_e": [{"site": "Cd", "mean": 2.14, "tensor": [[2.07, 0, 0], [0, 2.07, 0], [0, 0, 2.27]]}, {"site": "In", "mean": 2.64, "tensor": [[2.68, 0, 0], [0, 2.68, 0], [0, 0, 2.56]]}, {"site": "P", "mean": -2.31, "tensor": [[-2.55, 0, 0], [0, -2.55, 0], [0, 0, -1.83]]}, {"site": "S", "mean": -2.47, "tensor": [[-2.2, 0, 0], [0, -2.2, 0], [0, 0, -3.0]]}], "infrared_active_frequencies_cm-1": [46, 149, 224, 267, 319, 320], "permittivity_that_each_adds": [0.0, 0.05, 1.44, 1.1, 0.76, 0.0], "other_optical_frequencies_cm-1": [], "highest_polar_longitudinal_frequency_cm-1": 348}, "structure": {"cell": {"a": 4.148, "c": 20.371}, "sites": [["Cd", "3a", 0, 0, 0], ["In", "3a", 0, 0, 0.4966], ["P", "3a", 0, 0, 0.1242], ["S", "3a", 0, 0, 0.6208]], "relaxed_in": "r²SCAN+rVV10", "starting_structure": "a calculated one, made by putting other elements into a structure from the Materials Project or the Crystallography Open Database and relaxing it with the learned potential PET-OMat"}, "ground_state": {"method": "r²SCAN+rVV10", "program": "dft", "energy_above_hull_meV_per_atom": 12, "magnetic_order": "none"}, "notes_on_the_results": {"notes": ["The least direct gap is only 1.14 eV in r²SCAN, whose gaps are usually too narrow, so the electronic permittivity and the figures that follow from it may be too large. In our tests r²SCAN's ε∞ was 7% above measurement in GaAs, but 29% in Cu₂O, whose band edge has d states.", "Of the 3.36 that the ions add to the mean permittivity, 1.44 comes from the vibration at 224 cm⁻¹ (kinetic energy 81% S and 18% Cd), 1.10 from that at 267 cm⁻¹ (53% S, 24% P and 18% In) and 0.76 from that at 319 cm⁻¹ (80% P and 20% In). The polar vibrations' mean frequency, weighted by what each adds and taken over inverse squares, is 253 cm⁻¹. That leaves out those under 224 cm⁻¹, which together add only 0.05.", "The lowest optical vibration's kinetic energy is 43% Cd and 40% In, and the highest one's 65% P and 32% S."]}, "run_times": {"this_property": ["r²SCAN+rVV10 finite-difference Γ-point phonons with their ground state (4 atoms, 256 k-points): 16 s on 16 vCPUs (AMD EPYC).", "r²SCAN DFPT permittivity and Born charges with their ground state (4 atoms, 256 k-points, 864-point k-mesh for the density and further k-points of its own for the field's response): 66 s on 4 vCPUs (AMD EPYC).", "Together these used 8.7 vCPU-minutes."]}}